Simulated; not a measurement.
{"formula": "InAsS4", "space_group": "I-4", "property": "band gap under pressure", "method": {"name": "r²SCAN+rVV10, from cells of slightly less and more volume with the shape and atoms relaxed, at 0 K", "program": "dft", "known_error": "In our tests of r²SCAN on nine mostly stiff crystals without moments, the gap's dE/d ln V was on average 1.0 eV from the measured one and its dE/dP 7 meV per GPa, though a soft crystal's error per GPa can be many times that."}, "notes": ["The remaining notes are on the crystal's structure and ground state.", "The gap in r²SCAN+rVV10 is typically 20 to 30% too narrow, by our tests."], "structure": {"cell": {"a": 5.703, "c": 9.33}, "sites": [["In", "2a", 0, 0, 0], ["As", "2c", 0, 0.5, 0.25], ["S", "8g", 0.2063, 0.2518, 0.3744]], "relaxed_in": "r²SCAN+rVV10", "starting_structure": "a calculated one from the Alexandria database"}, "values": {"gap_slope_with_pressure_meV_per_GPa": -69.6, "gap_slope_with_log_volume_eV": 1.56, "least_direct_gap_slope_with_log_volume_eV": 1.24, "hydrostatic_bulk_modulus_GPa": 22.4}, "ground_state": {"method": "r²SCAN+rVV10", "program": "dft", "energy_above_hull_meV_per_atom": 84, "band_gap_eV": 2.13, "magnetic_order": "none"}, "notes_on_the_results": {"notes": ["With 2% less and more volume (steps of 0.02 in ln V), and the shape and atoms relaxed, the pressure changes by +0.49 and −0.41 GPa, which is a bulk modulus of 22.4 GPa. Each 1% of volume changes a by 0.54% and c by −0.08%.", "The r²SCAN+rVV10 gap changes by −30 meV when squeezed and by +32 meV when stretched, so dE/d ln V is 1.56 eV and dE/dP is −69.6 meV per GPa.", "The least direct gap changes by −25 meV when squeezed and by +25 meV when stretched, so its dE/d ln V is 1.24 eV and its dE/dP is −55.4 meV per GPa."]}, "run_times": {"this_property": ["r²SCAN+rVV10 relaxation in a fixed cell, 7 runs (6 atoms, 245 k-points): from 6 s (3 steps) to 13 s (4 steps) on 16 vCPUs (AMD EPYC), summing to 59 s.", "r²SCAN+rVV10 single point with band energies, 3 runs (6 atoms, 4×4×4 k-mesh, bands at 46 k-points): 9 to 10 s each on 4 vCPUs (AMD EPYC), summing to 29 s.", "Together these used 18 vCPU-minutes."]}}